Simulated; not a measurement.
{"formula": "Ba4Pt3Ge", "space_group": "Pmm2", "property": "relaxed structure and formation energy", "method": {"name": "r²SCAN", "program": "our DFT code", "known_error": "On alloys and other crystals with few anions or none in our tests, it missed measured formation enthalpies by 0.05 eV per atom and volumes by 1.5% on average. Its competing phases and elements may have used any of our builds. Put on one zero, their energies agreed within 0.13 meV per atom in nine of ten, but about one magnetic run in fifty ended in another state."}, "notes": ["A learned potential took the relaxation's first steps, and DFT finished it. No distortion of lower symmetry was looked for, except any that an order of spins or orbitals brings, so the crystal may be unstable against one.", "The values with spin–orbit coupling rest on a further run, with no atom moved. All the others leave it out. In our tests on six compounds, our DFT code and VASP differed by 0.01 eV per atom on average in the coupling's effect on the formation energy.", "The hull is built from a list of measured and predicted phases of these elements, in the same method. Most of those were relaxed by a learned potential and then loosely by DFT, which in a few left the potential's cell as it was.", "In our tests the cohesive energies of 22 transition metals missed by 0.4 eV per atom on average, and a compound carries its elements' errors in proportion.", "The states at the Fermi level are averaged over about 0.1 eV.", "A label such as Ba1 counts that element's sites, in the structure's order.", "The formation energy is relative to bcc Ba, fcc Pt and diamond Ge.", "Our list of phases has no other structure of this formula, so none was compared."], "structure": {"cell": {"a": 4.66, "b": 4.638, "c": 11.502}, "sites": [["Ba", "1a", 0, 0, 0], ["Ba", "1b", 0, 0.5, 0.4952], ["Ba", "1c", 0.5, 0, 0.7034], ["Ba", "1d", 0.5, 0.5, 0.2216], ["Pt", "1a", 0, 0, 0.2855], ["Pt", "1b", 0, 0.5, 0.813], ["Pt", "1c", 0.5, 0, 0.4264], ["Ge", "1d", 0.5, 0.5, 0.8974]], "relaxed_in": "r²SCAN", "before_relaxation": {"source": "a calculated one from the Alexandria database", "space_group": "Pmm2", "cell": {"a": 4.649, "b": 4.694, "c": 11.701}, "sites": [["Ba", "1a", 0, 0, 0], ["Ba", "1b", 0, 0.5, 0.4939], ["Ba", "1c", 0.5, 0, 0.7047], ["Ba", "1d", 0.5, 0.5, 0.2203], ["Pt", "1a", 0, 0, 0.2851], ["Pt", "1b", 0, 0.5, 0.8099], ["Pt", "1c", 0.5, 0, 0.425], ["Ge", "1d", 0.5, 0.5, 0.8987]]}}, "values": {"formation_energy_eV_per_atom": -0.798, "energy_above_hull_meV_per_atom": 79, "cohesive_energy_eV_per_atom": 4.43, "band_gap_eV": 0.0, "states_at_fermi_level_per_eV_per_atom": 0.41, "unenhanced_sommerfeld_coefficient_mJ_per_K2_per_mol_of_atoms": 0.96, "density_g_per_cm3": 8.06, "volume_Å3_per_atom": 31.08, "magnetic_order": "none", "formation_energy_with_spin_orbit_eV_per_atom": -0.76, "band_gap_with_spin_orbit_eV": 0.0, "states_at_fermi_level_with_spin_orbit_per_eV_per_atom": 0.43, "dimensions_of_bonding": 3, "is_polar": true, "nearest_neighbours_Å": {"Pt–Ge": 2.52, "Pt–Pt": 2.84, "Ba–Pt": 3.16}, "neighbours": {"Ba1": "3 Pt (2 at 3.16 and 1 at 3.28 Å), 4 Ge at 3.49 Å and 6 Ba (2 at 4.13 and 4 at 4.16 Å)", "Ba2": "7 Pt (2 at 3.35, 4 at 3.38 and 1 at 3.66 Å) and 6 Ba (2 at 3.92 and 4 at 4.07 Å)", "Ba3": "5 Pt (1 at 3.19 and 4 at 3.52 Å), 2 Ge at 3.22 Å and 6 Ba (4 at 4.07 and 2 at 4.13 Å)", "Ba4": "6 Pt (2 at 3.31 and 4 at 3.37 Å), 1 Ge at 3.73 Å and 6 Ba (2 at 3.92 and 4 at 4.16 Å)", "Pt1 and Pt3": "2 Pt at 2.84 Å (110° apart) and 7 Ba at 3.19 to 3.38 Å", "Pt2": "2 Ge at 2.52 Å (135° apart) and 7 Ba (2 at 3.16, 4 at 3.52 and 1 at 3.66 Å)", "Ge": "2 Pt at 2.52 Å (135° apart) and 7 Ba (2 at 3.22, 4 at 3.49 and 1 at 3.73 Å)"}, "lowest_mixture_of_other_formulas": [{"formula": "Ba2Pt", "space_group": "R-3m", "share_of_atoms": 0.375, "formation_energy_eV_per_atom": -0.723, "structure_is_from": "Alexandria"}, {"formula": "BaPtGe", "space_group": "P2_13", "share_of_atoms": 0.375, "formation_energy_eV_per_atom": -1.021, "structure_is_from": "the Materials Project"}, {"formula": "BaPt", "space_group": "P6_3/mmc", "share_of_atoms": 0.25, "formation_energy_eV_per_atom": -0.893, "structure_is_from": "the Materials Project"}], "energy_above_that_mixture_meV_per_atom": 79}, "notes_on_the_results": {"notes": ["No lower state came from starting with parallel spins."]}, "run_times": {"relaxation_and_ground_state": ["The learned potential PET-MAD, first guess at the structure, which DFT may not use (8 atoms): 11 s on 4 vCPUs (Intel Xeon).", "Our DFT code, r²SCAN single point, 5 runs (8 atoms): from 17 s (128 k-points, light settings) to 54 s (128 k-points, spin-polarised, light settings) on 4 vCPUs (Intel Xeon), summing to 3.4 min.", "Our DFT code, r²SCAN relaxation (8 atoms, 168 k-points, 7 steps): 18 s on 16 vCPUs (Intel Xeon).", "Our DFT code, r²SCAN single point with band energies (8 atoms, 196 k-points, bands at 186 k-points): 18 s on 16 vCPUs (Intel Xeon).", "Our DFT code, r²SCAN single point with density of states (8 atoms, 96 k-points, 768-point k-mesh for the density of states): 27 s on 16 vCPUs (Intel Xeon).", "Our DFT code, r²SCAN+SOC single point with density of states (8 atoms, 96 k-points, 768-point k-mesh for the density of states): 31 s on 16 vCPUs (AMD EPYC).", "Together these used 39 vCPU-minutes."]}}